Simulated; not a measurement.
{"formula": "Rh2Al5", "space_group": "P6_3/mmc", "property": "dilute substitutional solute", "of": {"solute": "Sc"}, "method": {"name": "r²SCAN supercell, relaxed in a fixed cell and corrected for its strain", "program": "dft", "known_error": "In pure non-magnetic metals, plain r²SCAN missed 22 measured heats of solution by 0.13 eV on average and up to 0.5, 32 changes of volume by 0.6 Å³ and up to 3.8, with transition metals' the worst, and 18 bindings with a vacancy by 0.07 eV and up to 0.2, and all three heats at saturation were 0.3 to 0.7 eV too high; no compound was checked."}, "notes": ["One atom of Sc took the place of one of Al or Rh in a supercell of 84 atoms that repeats every 11.1 Å, and the atoms were relaxed in the fixed cell. Each of five unlike sites was calculated.", "An element's sites are numbered in the order in which the structure lists them."], "values": {"replaces": "Al", "site": ["Al", "6h", 0.5282, 0.0564, 0.25], "heat_of_solution_from_its_element_eV": -0.44, "chemical_potential_of_the_replaced_atom_for_that_heat_from_its_element_eV": -0.3, "heat_of_solution_at_saturation_eV": 1.16, "change_of_volume_Å3_per_solute_atom": 6.1}, "structure": {"cell": {"a": 7.898, "c": 7.838}, "sites": [["Rh", "2c", "1/3", "2/3", 0.25], ["Rh", "6h", 0.8703, 0.7406, 0.25], ["Al", "2a", 0, 0, 0], ["Al", "6h", 0.5282, 0.0564, 0.25], ["Al", "12k", 0.192, 0.384, 0.0596]], "relaxed_in": "r²SCAN", "starting_structure": "a calculated one from the Materials Project"}, "ground_state": {"method": "r²SCAN", "program": "dft", "energy_above_hull_meV_per_atom": 0, "magnetic_order": "none"}, "notes_on_the_results": {"notes": ["Its heat of solution on Al2 is −0.44 eV, counted from hcp Sc (space group P6_3/mmc, ferromagnetic in r²SCAN, unlike the real metal; the moments lower that metal by about 40 meV per Sc atom), so dissolving it gives off heat. That is for the growth of the host that favours the solute most, with a chemical potential, counted from the element at 0 K, of −0.30 eV for Al, in equilibrium with solid RhAl from the Materials Project. The heat would be 0.06 eV on Al3, 0.58 eV on Al1, 1.09 eV on Rh2 and 2.98 eV on Rh1, in the growth that favours each. So those differences needn't be site preferences. The Sc prefers the site of Al2 to that of Rh2 by 2.22 eV where the host is grown poorest in Al, and the site of Al2 to that of Rh2 by 1.25 eV where it is poorest in Rh. At saturation the heat on Al2 is 1.16 eV, with chemical potentials, counted from the elements at 0 K, of −1.60 eV for Sc and −0.30 eV for Al, in equilibrium with solid RhAl from the Materials Project and solid Sc₂Rh₃Al₉ from Alexandria. That heat depends on how stable solid Sc₂Rh₃Al₉ really is, for which only a predicted structure was used. The higher the heat at saturation, the less dissolves.", "With the Sc on Al2, relaxing moves the nearest atoms: 3 Rh by between 0.01 Å inwards and 0.16 Å outwards; 4 Al by 0.03 Å inwards. The Sc ends 0.31 Å off the site, and as nearest neighbours has 3 Rh at 2.58 to 2.96 Å and 10 Al at 2.98 to 3.09 Å. By the cell's stress and the host's bulk modulus, each atom of Sc would swell the crystal by 6.1 Å³, or 41% of a mean atom's volume. The Sc has next to no moment.", "On Al3 the Sc would change the volume by +6.9 Å³, and has 4 Rh at 2.49 to 2.92 Å and 5 Al at 2.82 to 2.89 Å. On Al1 it would change the volume by +9.5 Å³, and has 6 Rh at 2.70 Å and 6 Al at 2.73 Å. On Rh2 it would change the volume by +11.2 Å³, and has 10 Al at 2.65 to 2.87 Å and 2 Rh at 2.80 Å. On Rh1 it would change the volume by +12.8 Å³, and has 9 Al at 2.56 to 2.78 Å.", "No site between the atoms was calculated. Each cell was relaxed again after the Sc had been pushed 0.3 Å off its place, so that no symmetry could hold it. That gained no more than 0.02 eV. A lower form may still have been missed. Zero-point motion and the entropy of vibrations are left out."]}, "run_times": {"this_property": ["Choice of a supercell: 2 s on 16 vCPUs (AMD EPYC).", "r²SCAN single point, 13 runs: from 39 s (84 atoms, 3×3×3 k-mesh, spin-polarised) to 5.4 min (84 atoms, 175 k-points) on 16 vCPUs, summing to 27 min.", "r²SCAN relaxation in a fixed cell, 15 runs (84 atoms, 3×3×3 k-mesh): from 28 s to 3.3 min (both of those: 4 steps) on 16 vCPUs, summing to 23 min.", "Together these used 13 vCPU-hours.", "Its runs, timed or not, include those on the perfect crystal, but not any shared ones behind its elements' energies and its competing phases."]}}